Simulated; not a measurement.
{"material": "amorphous SiO₂/largely crystalline HfO₂ with an oxide layer of 50% Sc and 50% Sr", "family": "dipole layers between amorphous silica and largely crystalline hafnia", "design": {"dopant": "Sr", "codopant": "Sc", "share": 50}, "added_cations_1e14_per_cm2": {"Sc": 3.63, "Sr": 3.63}, "method": "Learned potentials made this structure. NEP89 quenched the two films, and PET-MAD relaxed them, and then, with every mass set to 25 u, melted the middle of the stack at 5000 K, held it at 3200 K for 4.5 ps, cooled it to 1400 K in 9 ps and then to 100 K, and relaxed it. r²SCAN at 500 eV (PAW, Γ point, dipole correction) then relaxed it for up to 12 steps, towards 0.12 eV/Å. Atoms tagged 0 stayed where the potentials put them, and those tagged 2 moved as one body. The undoped stacks' and crystalline oxides' values were calculated beforehand in the DFT code, with the same PAW files. A threshold shift is the vacuum step of a blank, which is the same stack with a layer of HfO₂, less this stack's.", "check_against_measurements": "This method missed its check: for six elements, differences between mean shifts were 0.32 V off, where 0.25 was allowed and predicting no change gives 0.44. That supports a large change's direction, and not its size. The other quantities are unchecked. Measured with Sc alone, in other stacks: −0.05 V for a whole film of its oxide, with fixed charge taken out (Adachi et al., ECS Transactions 11(4), 157, 2007). Measured with Sr alone, in other stacks: the most negative of five caps of unknown dose (Kirsch et al., Applied Physics Letters, 2008), whose shifts were 0.25 to 0.6 V in size (Sivasubramani et al., VLSI Symposium 2007).", "limits": "There is no silicon channel, gate metal or fixed charge, and the layer was put at the interface by hand. The potentials have no explicit long-range electrostatics. PET-MAD's energies favour large dipoles more than r²SCAN's do, so it probably exaggerates differences between layers. The slab's free faces can set its gap. The melt's height is fixed by an assumed volume for each oxide, which the added thickness mostly repeats.", "note": "This is one small glass. Its step scatters from glass to glass by 0.6 to 1.2 V, depending on the layer, so only the mean of many is a prediction. A state's shares are as the DFT code divides it among the atoms, and another division would give other shares.", "zero_of_the_shifts": "The blank only adds HfO₂ to HfO₂, which should shift nothing, yet its vacuum step lies 0.26 ± 0.05 V from that of the stack with no layer, for an unknown cause. So the zero of these shifts is unsure by about that much, and those from the blank were mostly more negative than the measured ones.", "threshold_shift_of_all_cells_V": {"mean": -0.715, "standard_error": 0.079, "cells": 128, "mean_from_the_stack_with_no_layer": -0.45}, "r2SCAN": {"vacuum_step_hafnia_less_silica_eV": -0.67, "slab_gap_eV": 3.695, "highest_filled_state_shares": {"O": 0.93, "Si": 0.02, "Hf": 0.0, "Sc": 0.03, "Sr": 0.02}, "lowest_empty_state_shares": {"O": 0.39, "Si": 0.0, "Hf": 0.57, "Sc": 0.03, "Sr": 0.0}, "threshold_shift_V": -0.695, "largest_force_left_eV_per_angstrom": 0.066, "dopants": {"Sc": {"effective_coordination_number": 4.54, "oxygen_bond_angstrom": 2.062, "share_of_its_oxygens_on_Si": 0.44, "share_of_its_oxygens_on_Hf": 0.56}, "Sr": {"effective_coordination_number": 5.12, "oxygen_bond_angstrom": 2.543, "share_of_its_oxygens_on_Si": 0.75, "share_of_its_oxygens_on_Hf": 0.35}}, "Si_O_Si_bridges": 41, "oxygens_on_one_Si": 15, "O_O_bonds": 0}, "structure_from_the_learned_potentials": {"cell_angstrom": [10.5, 10.5, 29.0], "elements": "O O O O O Si Si O Si Si Si Si O O O O O O Si O O O Si O Si Si O Si Si O O O O O O Si O O O O Si O O O O Si Si Si O O O Si Si Si O O O O O O O Si O O O Si O O Si Si O O Hf O O O Hf Hf O O O O Hf O O Hf O O Hf O Hf O O O Hf O O O O O Hf Hf O O O O O O O Hf O O O O O O O Hf Hf Hf Hf O O O O O Hf O O Hf Hf O O Hf Hf O O Hf Hf O Hf Hf O O O O Sc O O O O O O Sc Sr Sr Sc Sc Sr O O Sr", "tags": "000111011101001011000011101100111010001100010100101011000010011110001111122112112121112111222211122221122222211211121122211122222212112112111221111111111111111111", "positions_angstrom": [[0.65, 7.372, 8.742], [7.923, 1.244, 8.971], [8.606, 9.774, 5.958], [5.034, 5.377, 15.218], [1.054, 1.393, 11.413], [8.04, 6.663, 10.048], [7.054, 9.508, 6.401], [6.995, 6.812, 11.249], [8.248, 2.781, 9.367], [5.85, 7.372, 12.247], [3.577, 5.791, 7.333], [3.298, 5.624, 12.627], [9.646, 9.429, 8.266], [1.666, 3.479, 5.406], [8.98, 7.94, 10.251], [0.365, 2.667, 7.504], [9.461, 4.178, 12.186], [2.355, 6.48, 11.48], [6.63, 6.561, 7.136], [2.725, 1.775, 7.028], [2.504, 6.864, 6.734], [7.392, 6.573, 8.581], [2.205, 4.016, 15.294], [0.435, 9.408, 10.598], [9.017, 9.826, 16.366], [6.426, 0.661, 8.708], [5.608, 0.482, 10.072], [10.007, 4.295, 10.667], [10.016, 9.482, 6.698], [9.395, 3.806, 5.633], [6.878, 4.279, 13.235], [5.258, 8.844, 11.781], [2.822, 4.241, 13.731], [0.58, 0.2, 6.515], [2.622, 5.386, 16.076], [1.262, 1.297, 7.517], [8.175, 3.65, 7.946], [7.003, 2.709, 5.707], [7.408, 3.131, 10.796], [3.404, 4.378, 11.261], [0.353, 3.848, 6.358], [1.536, 0.612, 8.946], [5.041, 6.431, 7.425], [4.934, 0.871, 12.465], [3.737, 4.37, 6.587], [3.721, 6.317, 15.337], [5.783, 1.675, 6.016], [3.136, 2.977, 6.022], [9.749, 2.896, 9.896], [4.432, 2.27, 5.289], [3.031, 2.799, 16.069], [7.929, 3.869, 6.36], [2.432, 5.321, 10.329], [1.489, 0.162, 10.53], [6.676, 9.743, 7.974], [6.801, 7.912, 6.231], [5.627, 1.62, 7.651], [6.175, 0.134, 5.574], [6.347, 7.618, 13.794], [0.434, 5.36, 6.974], [0.163, 8.031, 6.281], [10.228, 8.519, 9.458], [2.966, 10.182, 10.916], [9.011, 5.396, 10.039], [3.833, 7.728, 16.155], [0.928, 6.899, 7.187], [2.892, 5.455, 8.764], [7.207, 5.324, 6.249], [5.976, 10.4, 11.632], [7.971, 3.457, 12.384], [0.999, 4.626, 10.277], [8.393, 2.203, 13.37], [9.852, 5.031, 16.846], [1.614, 0.155, 21.698], [10.359, 8.26, 23.708], [6.767, 6.597, 20.069], [7.02, 7.572, 18.31], [3.362, 1.572, 22.181], [1.784, 8.686, 18.111], [1.689, 0.93, 17.927], [6.863, 0.202, 23.653], [9.737, 0.81, 16.034], [10.36, 6.82, 22.184], [5.338, 9.176, 17.7], [8.606, 4.884, 15.337], [6.952, 2.389, 18.036], [5.11, 7.935, 21.894], [3.272, 1.339, 19.989], [1.682, 10.276, 19.632], [6.819, 1.326, 20.031], [5.111, 9.408, 23.283], [8.622, 5.406, 21.699], [3.361, 0.202, 23.654], [8.608, 7.932, 21.897], [5.843, 8.89, 15.544], [3.529, 4.142, 19.21], [10.353, 9.273, 19.722], [6.857, 8.261, 23.711], [5.111, 2.686, 21.891], [6.862, 5.451, 23.653], [5.111, 4.157, 23.282], [1.616, 5.303, 19.528], [0.924, 6.103, 17.744], [10.364, 5.451, 23.658], [3.361, 5.453, 23.656], [3.362, 8.262, 23.709], [8.622, 0.155, 21.699], [1.613, 5.405, 21.699], [10.363, 0.2, 23.656], [10.374, 7.8, 18.291], [10.426, 1.26, 20.004], [8.612, 2.683, 21.896], [5.172, 6.539, 18.137], [8.809, 6.483, 17.892], [1.645, 9.984, 13.551], [1.61, 7.933, 21.898], [6.901, 2.474, 16.032], [3.691, 7.92, 18.258], [3.36, 6.822, 22.183], [6.859, 6.822, 22.184], [1.612, 9.407, 23.284], [3.232, 6.604, 19.876], [9.021, 3.388, 17.496], [5.018, 1.55, 18.043], [5.116, 0.159, 21.698], [10.363, 3.01, 23.706], [8.612, 9.406, 23.283], [6.86, 3.012, 23.707], [1.614, 2.683, 21.894], [1.614, 4.156, 23.283], [8.556, 10.328, 19.695], [3.364, 3.011, 23.708], [6.834, 9.241, 19.732], [5.228, 5.258, 19.64], [6.86, 1.573, 22.183], [0.152, 6.63, 20.042], [10.225, 8.734, 16.213], [8.615, 4.157, 23.283], [5.222, 0.05, 19.532], [6.508, 4.031, 18.899], [3.094, 2.476, 18.213], [10.363, 1.57, 22.182], [5.112, 5.408, 21.697], [0.602, 3.832, 15.551], [6.825, 7.254, 16.287], [4.833, 6.131, 12.256], [3.369, 9.724, 12.883], [7.499, 10.319, 11.935], [7.609, 9.861, 15.549], [8.495, 1.09, 18.198], [1.156, 3.522, 18.582], [4.415, 9.996, 14.73], [8.558, 9.107, 17.887], [8.694, 2.679, 15.296], [1.883, 9.935, 15.826], [9.781, 0.198, 12.683], [10.376, 1.98, 18.126], [6.879, 5.797, 14.75], [3.666, 2.054, 10.698], [3.118, 6.762, 13.881], [3.588, 9.334, 19.722], [5.084, 2.452, 14.453]]}, "structure_after_r2SCAN": {"cell_angstrom": [10.5, 10.5, 29.0], "elements": "O O O O O Si Si O Si Si Si Si O O O O O O Si O O O Si O Si Si O Si Si O O O O O O Si O O O O Si O O O O Si Si Si O O O Si Si Si O O O O O O O Si O O O Si O O Si Si O O Hf O O O Hf Hf O O O O Hf O O Hf O O Hf O Hf O O O Hf O O O O O Hf Hf O O O O O O O Hf O O O O O O O Hf Hf Hf Hf O O O O O Hf O O Hf Hf O O Hf Hf O O Hf Hf O Hf Hf O O O O Sc O O O O O O Sc Sr Sr Sc Sc Sr O O Sr", "tags": "000111011101001011000011101100111010001100010100101011000010011110001111122112112121112111222211122221122222211211121122211122222212112112111221111111111111111111", "positions_angstrom": [[0.65, 7.372, 8.742], [7.923, 1.244, 8.971], [8.606, 9.774, 5.958], [5.279, 5.249, 15.097], [1.18, 1.328, 11.446], [8.14, 6.603, 9.996], [7.054, 9.508, 6.401], [7.148, 6.63, 11.246], [8.279, 2.77, 9.343], [5.998, 7.292, 12.169], [3.577, 5.791, 7.333], [3.426, 5.54, 12.576], [9.646, 9.429, 8.266], [1.666, 3.479, 5.406], [8.993, 7.933, 10.241], [0.365, 2.667, 7.504], [9.527, 4.237, 12.099], [2.384, 6.374, 11.502], [6.63, 6.561, 7.136], [2.725, 1.775, 7.028], [2.504, 6.864, 6.734], [7.392, 6.573, 8.581], [2.451, 3.842, 15.184], [0.468, 9.385, 10.589], [9.303, 9.702, 16.191], [6.426, 0.661, 8.708], [5.635, 0.467, 10.077], [10.098, 4.26, 10.589], [10.016, 9.482, 6.698], [9.395, 3.806, 5.633], [6.991, 4.194, 13.186], [5.415, 8.758, 11.674], [3.027, 4.114, 13.619], [0.58, 0.2, 6.515], [2.904, 5.173, 16.01], [1.262, 1.297, 7.517], [8.175, 3.65, 7.946], [7.003, 2.709, 5.707], [7.466, 3.161, 10.754], [3.564, 4.352, 11.178], [0.353, 3.848, 6.358], [1.536, 0.612, 8.946], [5.041, 6.431, 7.425], [5.002, 0.769, 12.457], [3.737, 4.37, 6.587], [3.952, 6.158, 15.268], [5.783, 1.675, 6.016], [3.136, 2.977, 6.022], [9.787, 2.845, 9.867], [4.432, 2.27, 5.289], [3.302, 2.622, 15.906], [7.929, 3.869, 6.36], [2.503, 5.255, 10.323], [1.554, 0.109, 10.512], [6.676, 9.743, 7.974], [6.801, 7.912, 6.231], [5.627, 1.62, 7.651], [6.175, 0.134, 5.574], [6.53, 7.527, 13.696], [0.434, 5.36, 6.974], [0.163, 8.031, 6.281], [10.236, 8.522, 9.451], [3.033, 10.078, 10.824], [9.198, 5.403, 9.887], [4.095, 7.558, 16.08], [0.928, 6.899, 7.187], [2.892, 5.455, 8.764], [7.207, 5.324, 6.249], [6.063, 10.351, 11.6], [8.096, 3.428, 12.313], [1.13, 4.45, 10.267], [8.596, 2.169, 13.236], [10.117, 4.952, 16.697], [1.956, 0.031, 21.529], [10.7, 8.136, 23.539], [7.11, 6.477, 19.906], [7.331, 7.475, 18.17], [3.703, 1.448, 22.012], [2.097, 8.577, 17.975], [2.0, 0.819, 17.767], [7.204, 0.078, 23.484], [10.013, 0.679, 15.81], [10.701, 6.696, 22.015], [5.631, 9.082, 17.554], [8.885, 4.796, 15.182], [7.293, 2.289, 17.88], [5.452, 7.811, 21.725], [3.599, 1.238, 19.82], [1.992, 10.166, 19.474], [7.154, 1.216, 19.853], [5.452, 9.284, 23.114], [8.963, 5.282, 21.529], [3.702, 0.079, 23.485], [8.949, 7.808, 21.727], [6.083, 8.786, 15.421], [3.869, 4.047, 19.007], [10.662, 9.161, 19.568], [7.198, 8.137, 23.542], [5.452, 2.562, 21.722], [7.204, 5.327, 23.484], [5.453, 4.034, 23.112], [1.946, 5.188, 19.366], [1.214, 5.99, 17.587], [10.705, 5.328, 23.489], [3.703, 5.329, 23.487], [3.703, 8.139, 23.54], [8.964, 0.031, 21.529], [1.955, 5.281, 21.53], [10.705, 0.076, 23.487], [10.691, 7.698, 18.143], [10.764, 1.144, 19.841], [8.953, 2.56, 21.727], [5.497, 6.446, 18.004], [9.101, 6.397, 17.738], [1.788, 9.79, 13.437], [1.952, 7.809, 21.728], [7.229, 2.373, 15.886], [4.002, 7.812, 18.15], [3.701, 6.699, 22.014], [7.2, 6.698, 22.015], [1.953, 9.284, 23.114], [3.56, 6.49, 19.73], [9.328, 3.295, 17.343], [5.347, 1.455, 17.878], [5.457, 0.035, 21.529], [10.704, 2.887, 23.536], [8.953, 9.283, 23.114], [7.201, 2.888, 23.538], [1.955, 2.559, 21.725], [1.955, 4.033, 23.114], [8.877, 10.23, 19.527], [3.705, 2.887, 23.538], [7.154, 9.137, 19.576], [5.563, 5.144, 19.476], [7.202, 1.45, 22.013], [0.482, 6.517, 19.878], [10.516, 8.608, 16.06], [8.956, 4.033, 23.114], [5.544, -0.055, 19.361], [6.842, 3.947, 18.705], [3.427, 2.359, 18.065], [10.704, 1.446, 22.012], [5.454, 5.284, 21.528], [0.85, 3.66, 15.432], [7.099, 7.154, 16.147], [4.918, 6.121, 12.168], [3.496, 9.542, 12.762], [7.586, 10.306, 11.9], [7.891, 9.717, 15.375], [8.845, 0.992, 18.026], [1.497, 3.399, 18.461], [4.576, 9.744, 14.596], [8.86, 9.019, 17.723], [9.032, 2.584, 15.156], [2.166, 9.812, 15.702], [9.885, 0.058, 12.707], [10.714, 1.893, 17.977], [7.136, 5.726, 14.669], [3.668, 1.999, 10.801], [3.257, 6.623, 13.864], [3.907, 9.241, 19.586], [5.389, 2.49, 14.333]]}, "run_times": ["melt and quench of 2 cells with the learned potential PET-MAD, 64 runs (162 atoms): 1,805 to 4,701 s each on 4 vCPUs (AMD EPYC, Intel Xeon).", "r²SCAN relaxation, 128 runs (162 atoms): 118 to 1,779 s each on 16 vCPUs (AMD EPYC, Intel Xeon).", "HSE06 single point, 4 runs (162 atoms): 430 to 992 s each on 16 vCPUs (AMD EPYC, Intel Xeon)."]}